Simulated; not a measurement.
{"formula": "HgCo2S4", "space_group": "Fd-3m", "property": "orbital make-up of the electronic states", "method": {"name": "r²SCAN, with Löwdin's projections of the states", "program": "our DFT code", "known_error": "In our tests on 61 crystals, our DFT code and VASP agreed within 0.05 eV on a centre and 1 point on a share nine times in ten, but another choice of orbitals often changes a share by 10 to 60% of itself, and typically moves a centre by 0.1 eV, or by 0.3 for an early metal's d and 0.7 for a metal's p."}, "notes": ["Our DFT code projects the states on free atoms' orbitals, made orthogonal by Löwdin's method, and our own script averages over energy, so counts and shares are approximate.", "A shell's centre is the mean energy of the middle 80% of its filled states, over all its element's atoms, and its marks are the means around their 10% and 90% points. Its count includes its share of the bonds, so a formally empty shell has one too.", "Energies are from the valence-band top, and states are counted down to −12 eV, or −17 for Hg 5d and S 3p. A shell may have gaps between its marks, so its centre is a mean and needn't be a level. Weight in a distant band can pull a mark far out, and the centre too.", "The shares of the highest filled and the lowest empty state are means over any states that are degenerate with them. Those within 0.3 eV can differ, since a flatter band nearby can outweigh that state.", "The rest of the states lies in shells that aren't named, such as most elements' outer s, or in no orbital, as between the atoms. Most metals' empty p shells aren't projected on, so their neighbours' counts and shares take in part of that weight.", "These states are calculated without spin–orbit coupling, which would split Hg 5d."], "caution": "The crystal's structure or ground state is in some doubt; see the notes after the results.", "structure": {"origin_choice": 2, "cell": {"a": 9.853}, "sites": [["Hg", "8a", 0.125, 0.125, 0.125], ["Co", "16d", 0.5, 0.5, 0.5], ["S", "32e", 0.2703, 0.2703, 0.2703]], "relaxed_in": "r²SCAN", "starting_structure": "a calculated one, made by putting other elements into a structure from the Materials Project or the Crystallography Open Database and relaxing it with the learned potential PET-OMat"}, "values": {"filled_shells": {"Hg 5d": {"electrons_per_atom": 9.9, "centre_eV": -7.1, "lower_mark_eV": -7.7, "upper_mark_eV": -4.9}, "Co 3d": {"electrons_per_atom": 7.6, "centre_eV": -1.77, "lower_mark_eV": -4.1, "upper_mark_eV": -0.7}, "S 3p": {"electrons_per_atom": 4.6, "centre_eV": -3.71, "lower_mark_eV": -6.8, "upper_mark_eV": -0.9}}, "shares_within_0.3_eV_of_the_valence_band_top_percent": {"S 3p": 64, "Co 3d": 29, "Hg 5d": 3, "the rest": 4}, "shares_within_0.3_eV_of_the_conduction_band_bottom_percent": {"Co 3d": 62, "S 3p": 18, "the rest": 19}, "shares_of_the_highest_filled_state_percent": {"S 3p": 92, "Hg 5d": 5, "the rest": 3}, "shares_of_the_lowest_empty_state_percent": {"Co 3d": 67, "S 3p": 12, "the rest": 20}}, "ground_state": {"method": "r²SCAN", "program": "our DFT code", "energy_above_hull_meV_per_atom": 21, "magnetic_order": "none"}, "notes_on_the_results": {"notes": ["The remaining notes are on the crystal's structure and ground state.", "Without spin–orbit coupling, a narrow gap in r²SCAN of a compound of Sb, Te, Hg or Tl can be too wide as well as too narrow."]}, "run_times": {"this_property": ["Our DFT code, r²SCAN single point with density of states (14 atoms, 5×5×5 k-mesh, 10×10×10 k-mesh for the density of states): 11 s on 16 vCPUs (Intel Xeon)."]}}